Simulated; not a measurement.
{"formula": "RbIO3", "space_group": "R3m", "property": "surface energy and band edges", "of": {"face": "(1 1 -2 0)", "termination": "O, with RbIO at 1.39 Å beneath it as cut"}, "method": {"name": "r²SCAN on a slab, with HSE06 for the band edges that are marked so", "program": "dft", "known_error": "In our tests on ten faces, ionisation energies were on average 0.4 eV off in HSE06 and 0.8 in r²SCAN, and up to 1.1 and 1.7 too low (MgO), and seven faces' affinities 0.3 and 0.4 eV off on average, and up to 0.9 and 1.2; the surface energy is untested."}, "notes": ["The cut breaks 20.5 Rb–O (3.09 to 3.23 Å) bonds per nm², for the two new faces together.", "The slab is bare and stoichiometric. A learned potential (PET-OMat) chose its cut and starting positions, from which r²SCAN relaxed it, with its middle held. A reconstruction may have been missed.", "The remaining notes are on the crystal's structure and ground state.", "The gap in r²SCAN is typically 20 to 30% too narrow, by our tests.", "With spin–orbit coupling a gap in r²SCAN is usually too narrow, so it needn't be nearer the real one than the gap without."], "caution": "Some of these results are doubtful; see the notes after them.", "values": {"surface_energy_J_per_m2": 0.25, "ionisation_energy_eV": 6.17, "electron_affinity_eV": 2.93, "ionisation_energy_hse06_eV": 6.68, "electron_affinity_hse06_eV": 2.7, "gap_at_face_eV": 3.23, "tensile_surface_stress_averaged_over_directions_N_per_m": 0.0, "outer_atoms_move_out_from_slab_middle_A": {"O": -0.34}}, "structure": {"cell": {"a": 6.404, "c": 7.915}, "sites": [["Rb", "3a", 0, 0, 0], ["I", "3a", 0, 0, 0.4878], ["O", "9b", 0.1445, 0.8555, 0.3796]], "relaxed_in": "r²SCAN", "starting_structure": "a calculated one from the Materials Project", "slab": {"atoms": 35, "thickness_A": 22.4, "surface_cell": {"a": 4.54, "b": 6.44, "gamma": 89.5}}}, "ground_state": {"method": "r²SCAN", "program": "dft", "energy_above_hull_meV_per_atom": 0, "magnetic_order": "none"}, "notes_on_the_results": {"notes": ["Those differ slightly, which adds to the error of any difference between the runs, and can by itself fail a check.", "The values leave out spin–orbit coupling, which takes the crystal's gap from 3.23 to 3.01 eV, and can move both band edges."]}, "run_times": {"this_property": ["The learned potential PET-OMat, first guess at the structure, which DFT may not use (5 atoms): 12 s on 4 vCPUs (Intel Xeon).", "The learned potential PET-OMat, screening and relaxations of candidate slabs, 5 runs (at most 128 atoms): from 49 s (1 face) to 4.2 min (12 faces) on 16 vCPUs, summing to 9.9 min.", "r²SCAN relaxation in a fixed cell, 2 runs (12 k-points, cell with vacuum): 19 s (25 atoms, 5 steps) and 25 s (35 atoms, 6 steps) on 16 vCPUs (AMD EPYC).", "r²SCAN single point, 11 runs: from 6 s (5 atoms, 150 k-points) to 70 s (5 atoms, 2,304 k-points) on 4 vCPUs (AMD EPYC), summing to 4.8 min.", "r²SCAN single point, 5 runs (cell with vacuum): from 23 s (45 atoms, 10 k-points) to 2.4 min (45 atoms, 72 k-points) on 16 vCPUs (AMD EPYC), summing to 4.3 min.", "r²SCAN single point with band energies (35 atoms, 20 k-points, bands at 29 k-points, cell with vacuum): 51 s on 16 vCPUs (AMD EPYC).", "r²SCAN single point with band energies, 2 runs (5 atoms, bands at 1 k-point): 5 s (54 k-points) and 5 s (108 k-points) on 4 vCPUs (AMD EPYC).", "HSE06 single point, 2 runs: 5 s (5 atoms, 54 k-points) and 32 s (25 atoms, 6 k-points, cell with vacuum) on 16 vCPUs (AMD EPYC).", "r²SCAN single point, 2 runs (30 atoms, cell with vacuum): 32 s (25 k-points) and 75 s (144 k-points) on 16 vCPUs (AMD EPYC).", "Together these used 5.2 vCPU-hours.", "These runs were for 5 cuts of its faces together."]}}